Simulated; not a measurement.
{"property": "hyperfine couplings of a paramagnetic defect, as ESR and ENDOR would see them", "host": "3C-SiC", "formula": "SiC", "defect": "P on a site of Si next to an interstitial H", "symbol": "P_Si–H_i", "charge": 1, "spin_S": "1/2", "method": "Every coupling is calculated by DFT, and not measured, in the plane-wave PAW program VASP 6.6.1 (a patched build), with the tensors as in Szász, Hornos, Marsman and Gali (Phys. Rev. B 88, 075202). Each is under its method's name: the screened hybrid HSE06; DD-PBE0, an unscreened hybrid with a share of 1/ε∞ = 0.153 of exact exchange (with ε∞ from r²SCAN in our DFT code); the meta-GGA r²SCAN; or the GGA PBEsol. With less exact exchange a trapped carrier tends to spread further. The cell has 216 sites, on r²SCAN's lattice from our DFT code, with the Γ point alone, a cutoff of 400 eV and the PAW files C, H, P_GW and Si_GW. The starting structure and the spin came from an earlier search over sites, shapes and spins, in r²SCAN and HSE06 in our DFT code. HSE06 relaxed it at that spin, aiming at forces under 0.05 eV/Å. Each method was then made self-consistent at that one structure and spin, from HSE06's orbitals. The contact term includes VASP's perturbative term for the core's polarisation at C, which VASP finds with a GGA's potential in every method. It leaves out the frozen core's polarisation at P and Si. The calculation is scalar-relativistic, with no spin–orbit coupling, and so has no g shift and no orbital term. It has no vibrations either. Nuclear spins, moments and abundances are from EasySpin's table, after Stone (IAEA INDC(NDS)-0658 and 0650).", "lab_check": "For nuclei other than transition-metal guests' own, the method passed its check against 73 measured couplings of 45 centres: HSE06's median error in a coupling's size was 7%, with 65 within 30%. DD-PBE0's was 7%, r²SCAN's 10% and PBEsol's 19%. HSE06's median error in 16 measured quadrupole couplings' sizes was 8%, and 58 of 71 centres had the point group of their source's model. Signs weren't checked, and many of the measured values were read from abstracts or from others' tables. Another 8 measured centres have no finished calculation.", "known_error": "In tests in HSE06 on a few centres, the largest coupling of the atom with the most spin changed by up to 7% in a cell twice as large (5 centres, in SiC, AlN, Si₃N₄ and HfO₂), by up to 3% with a higher cutoff and finer grids (9 centres), and by under 1% when relaxed further (10). In the first two of those tests, weaker couplings changed by up to 11% and 6%. All of those were at the Γ point. For five more centres in smaller cells of InGaZnO₄, In₂O₃ and ZnO, three of them at a mean-value point, the higher cutoff and finer grids changed none by over 4%. In narrower gaps the spin reaches further, and the errors are larger: for Se⁺ in Si, in PBEsol, 512 sites on a mesh changed the nearest Si's coupling by about 20%, and a weaker one by over a factor of two. Each PAW file was tested on a few small radicals or free ions, against all-electron X2C in PySCF in the same functional, with the coupling's operator by our own code. Each isotope below has VASP's error in a for the worst test with s-like spin, and for the worst with pure p or d spin, whose a comes from polarisation alone, where there was such a test. Those errors are percentages of the all-electron HSE06 value, and a positive one lies on the side away from zero. With p or d spin, much of r²SCAN's and PBEsol's difference from HSE06 in a is this error in the core's treatment, so b and the atoms' spins compare the functionals more fairly. The field gradients weren't tested in that way. Quadrupole couplings of B, Zn, Ga, Ge and In may be somewhat off. Searching 61 defects again, with three times the random moves, found a lower state at 7 of their 183 stable charges (4%).", "definitions": "Couplings are for H = S·A·I, with the state's whole spin S, and include the sign of the isotope's magnetic moment. The isotropic part a is the contact term. The axial part b is half of the dipolar principal value of largest size, so an axial tensor has a + 2b along its axis and a − b across it. At g = 2, 28.0 MHz splits a line by 1 mT. Vzz is the electric field gradient's principal value of largest size, and η is |Vxx − Vyy|/|Vzz|. In the methods other than HSE06, b and Vzz are from the principal values whose axes lie nearest to HSE06's. An atom's spin is the net spin, in electrons, of all the space that is nearer to it than to any other atom, so a vacancy's is shared among its neighbours. The parts by angular momentum are those within its PAW sphere, which misses much of a diffuse orbital and can take in some of a neighbour's. Places are in Å from the defect's middle. They and the axes are in the Cartesian frame of the primitive cell below. A small v is a vacancy.", "notes": ["In the search this charge was never the lowest, at any Fermi level in the gap, so it would be seen only out of equilibrium, as after light or irradiation.", "No mesh was run in this host to show the one k-point's error. In most centres in 4H-SiC a mesh moves some shell's coupling by over a tenth in PBEsol, so some here are probably as rough."], "structure_in_HSE06": {"in_words": "One P lies 0.64 Å from a 4-fold site of Si, with 1 H at 1.72 Å and 3 C at 1.77 Å. One H lies between the sites, with 1 C at 1.09 Å. Those two atoms are 1.72 Å apart.", "atoms_as_element_x_y_z_spin": ["P -0.50 -0.50 -0.50 0.38", "H 0.50 0.50 0.50 0.04", "C 1.13 1.13 1.13 0.05", "C -1.24 0.93 -1.25 0.04", "C 0.93 -1.24 -1.25 0.04", "C -1.24 -1.24 0.92 0.04", "Si 2.11 -0.11 2.11 0.00", "Si -0.11 2.11 2.11 0.00", "Si 2.11 2.11 -0.12 0.00"]}, "spin_on_all_atoms_by_element": {"HSE06": {"C": 0.3, "H": 0.04, "P": 0.38, "Si": 0.28}, "DD-PBE0": {"C": 0.31, "H": 0.04, "P": 0.35, "Si": 0.3}, "r²SCAN": {"C": 0.3, "H": 0.04, "P": 0.37, "Si": 0.29}, "PBEsol": {"C": 0.33, "H": 0.04, "P": 0.28, "Si": 0.35}}, "isotopes": {"³¹P": {"I": "1/2", "γ/2π_MHz/T": 17.251, "natural_abundance_percent": 100.0, "tests_on_radicals": {"with s-like spin": {"all_electron_a_in_HSE06_MHz": 1159, "VASP's_error_percent": {"HSE06": 2, "r²SCAN": -4, "PBEsol": 3}}, "with pure p spin": {"all_electron_a_in_HSE06_MHz": 131, "VASP's_error_percent": {"HSE06": 14, "r²SCAN": -21, "PBEsol": 31}}, "VASP's_error_in_b_in_HSE06_percent": -1}}, "¹H": {"I": "1/2", "γ/2π_MHz/T": 42.577, "natural_abundance_percent": 99.9885, "tests_on_radicals": {"with s-like spin": {"all_electron_a_in_HSE06_MHz": 1440, "VASP's_error_percent": {"HSE06": 0, "r²SCAN": 1, "PBEsol": 0}}}}, "¹³C": {"I": "1/2", "γ/2π_MHz/T": 10.708, "natural_abundance_percent": 1.07, "tests_on_radicals": {"with s-like spin": {"all_electron_a_in_HSE06_MHz": 288, "VASP's_error_percent": {"HSE06": 1, "r²SCAN": 9, "PBEsol": 5}}, "with pure p spin": {"all_electron_a_in_HSE06_MHz": 83.2, "VASP's_error_percent": {"HSE06": 5, "r²SCAN": 40, "PBEsol": 19}}, "VASP's_error_in_b_in_HSE06_percent": 3}}, "²⁹Si": {"I": "1/2", "γ/2π_MHz/T": -8.465, "natural_abundance_percent": 4.6832, "tests_on_radicals": {"with s-like spin": {"all_electron_a_in_HSE06_MHz": -416, "VASP's_error_percent": {"HSE06": 1, "r²SCAN": -5, "PBEsol": 2}}, "with pure p spin": {"all_electron_a_in_HSE06_MHz": -145, "VASP's_error_percent": {"HSE06": 3, "r²SCAN": -15, "PBEsol": 8}}, "VASP's_error_in_b_in_HSE06_percent": -1}}}, "about_the_shells": "No symmetry was imposed on the runs. The approximate point group has those of the crystal's operations that keep the nearby atoms within 0.07 Å (0.2 Å in a flexible network, if its bonds match), and the main spins and their couplings within 15%, in HSE06 or on a mesh if one was run. Spins and tensors are averaged over it, since the supercell and its k-point often have less symmetry than the defect. Where they split like nuclei by more than that, the group found is too low. A shell is the nuclei of one element that lie about as far from the defect's middle and whose principal values match within about 5% of the largest, by symmetry or by chance. Its values are their mean, and its place, neighbours and axis are those of one of them. Only the defect's own atoms, those with the most spin and the most strongly coupled are given, and none that lies nearly as close to the defect's image in the next cell. The values are for one frozen structure, whose spin can be gathered on fewer atoms than ESR finds. A real centre that hops or tunnels between like distortions shows their average, and one on another of the host's sites may differ.", "approximate_point_group": "C3v", "shells": [{"nucleus": "³¹P", "count": 1, "role": "the defect's own and the one with the most spin in HSE06", "place_Å": "-0.50 -0.50 -0.50", "neighbours": "1 H at 1.72 Å and 3 C at 1.77 Å", "spin_on_each_atom": {"HSE06": 0.376, "DD-PBE0": 0.354, "r²SCAN": 0.367, "PBEsol": 0.284}, "spin_in_its_sphere_in_HSE06": {"s": 0.022, "p": 0.264, "d": 0.007}, "isotropic_a_MHz": {"DD-PBE0": 318, "r²SCAN": 432}, "axial_b_MHz": {"HSE06": 183, "DD-PBE0": 173, "r²SCAN": 175, "PBEsol": 139}, "principal_values_in_HSE06_MHz": [730, 181, 181], "axis_of_b_in_HSE06": "0.58 0.58 0.58"}, {"nucleus": "¹H", "count": 1, "role": "the defect's own", "place_Å": "0.50 0.50 0.50", "from_the_nearest_atom_with_the_most_spin_Å": 1.72, "neighbours": "1 C at 1.09 Å and 1 P at 1.72 Å", "spin_on_each_atom": {"HSE06": 0.043, "DD-PBE0": 0.042, "r²SCAN": 0.041, "PBEsol": 0.035}, "spin_in_its_sphere_in_HSE06": {"s": -0.004, "p": 0.008}, "isotropic_a_MHz": {"DD-PBE0": -13.2, "r²SCAN": -15.6}, "axial_b_MHz": {"HSE06": 14.5, "DD-PBE0": 13.6, "r²SCAN": 14.0, "PBEsol": 10.5}, "principal_values_in_HSE06_MHz": [-31.0, -31.0, 12.4], "axis_of_b_in_HSE06": "0.58 0.58 0.58"}, {"nucleus": "¹³C", "count": 1, "place_Å": "1.13 1.13 1.13", "from_the_nearest_atom_with_the_most_spin_Å": 2.82, "neighbours": "1 H at 1.09 Å and 3 Si at 1.86 Å", "spin_on_each_atom": {"HSE06": 0.047, "DD-PBE0": 0.043, "r²SCAN": 0.045, "PBEsol": 0.034}, "spin_in_its_sphere_in_HSE06": {"s": 0.006, "p": 0.034}, "isotropic_a_MHz": {"DD-PBE0": 38.2, "r²SCAN": 41.0}, "core's_part_of_a_in_HSE06_MHz": -6.15, "axial_b_MHz": {"HSE06": 6.23, "DD-PBE0": 5.8, "r²SCAN": 6.01, "PBEsol": 4.25}, "principal_values_in_HSE06_MHz": [51.5, 32.8, 32.8], "axis_of_b_in_HSE06": "0.58 0.58 0.58"}, {"nucleus": "²⁹Si", "count": 3, "place_Å": "-2.36 -2.36 -0.17", "from_the_nearest_atom_with_the_most_spin_Å": 2.66, "neighbours": "4 C at 1.86 to 1.92 Å", "spin_on_each_atom": {"HSE06": 0.033, "DD-PBE0": 0.033, "r²SCAN": 0.03, "PBEsol": 0.031}, "spin_in_its_sphere_in_HSE06": {"s": 0.004, "p": 0.001, "d": 0.01}, "isotropic_a_MHz": {"DD-PBE0": -36.6, "r²SCAN": -35.5}, "axial_b_MHz": {"HSE06": -1.29, "DD-PBE0": -1.23, "r²SCAN": -1.42, "PBEsol": -0.95}, "principal_values_in_HSE06_MHz": [-40.1, -36.8, -35.7], "axis_of_b_in_HSE06": "0.36 0.36 0.86"}, {"nucleus": "¹³C", "count": 3, "place_Å": "0.96 -3.41 -3.42", "from_the_nearest_atom_with_the_most_spin_Å": 4.37, "neighbours": "4 Si at 1.86 to 1.89 Å", "spin_on_each_atom": {"HSE06": 0.018, "DD-PBE0": 0.018, "r²SCAN": 0.018, "PBEsol": 0.018}, "spin_in_its_sphere_in_HSE06": {"s": 0.003, "p": 0.009}, "isotropic_a_MHz": {"DD-PBE0": 23.1, "r²SCAN": 23.9}, "core's_part_of_a_in_HSE06_MHz": -1.2, "axial_b_MHz": {"HSE06": 1.64, "DD-PBE0": 1.63, "r²SCAN": 1.65, "PBEsol": 1.51}, "principal_values_in_HSE06_MHz": [25.9, 21.0, 21.0], "axis_of_b_in_HSE06": "-0.39 0.65 0.65"}, {"nucleus": "¹³C", "count": 3, "place_Å": "-1.24 0.93 -1.25", "from_the_nearest_atom_with_the_most_spin_Å": 1.77, "neighbours": "1 P at 1.77 Å and 3 Si at 1.92 Å", "spin_on_each_atom": {"HSE06": 0.04, "DD-PBE0": 0.041, "r²SCAN": 0.039, "PBEsol": 0.043}, "spin_in_its_sphere_in_HSE06": {"s": 0.002, "p": 0.012}, "isotropic_a_MHz": {"r²SCAN": 16.8}, "core's_part_of_a_in_HSE06_MHz": -2.49, "axial_b_MHz": {"HSE06": 4.44, "DD-PBE0": 4.36, "r²SCAN": 4.5, "PBEsol": 4.0}, "principal_values_in_HSE06_MHz": [20.0, 6.87, 6.39], "axis_of_b_in_HSE06": "0.41 0.81 0.41"}, {"nucleus": "²⁹Si", "count": 6, "place_Å": "2.05 -0.11 -2.32", "from_the_nearest_atom_with_the_most_spin_Å": 3.15, "neighbours": "4 C at 1.87 to 1.92 Å", "spin_on_each_atom": {"HSE06": 0.012, "DD-PBE0": 0.013, "r²SCAN": 0.013, "PBEsol": 0.013}, "spin_in_its_sphere_in_HSE06": {"s": 0.001, "p": 0.004, "d": 0.002}, "isotropic_a_MHz": {"DD-PBE0": -6.9, "r²SCAN": -8.26}, "axial_b_MHz": {"HSE06": -1.55, "DD-PBE0": -1.55, "r²SCAN": -1.64, "PBEsol": -1.43}, "principal_values_in_HSE06_MHz": [-10.4, -5.98, -5.63], "axis_of_b_in_HSE06": "-0.21 -0.64 0.74"}, {"nucleus": "¹³C", "count": 3, "place_Å": "-3.40 0.96 0.95", "from_the_nearest_atom_with_the_most_spin_Å": 3.56, "neighbours": "4 Si at 1.87 to 1.90 Å", "spin_on_each_atom": {"HSE06": 0.001, "DD-PBE0": 0.001, "r²SCAN": 0.001, "PBEsol": 0.002}, "spin_in_its_sphere_in_HSE06": {"s": 0.001}, "isotropic_a_MHz": {"DD-PBE0": 8.17, "r²SCAN": 7.87}, "core's_part_of_a_in_HSE06_MHz": 0.28, "axial_b_MHz": {"HSE06": 0.22, "DD-PBE0": 0.21, "r²SCAN": 0.2, "PBEsol": 0.18}, "principal_values_in_HSE06_MHz": [7.76, 7.12, 7.08], "axis_of_b_in_HSE06": "0.75 -0.47 -0.47"}], "agreement_between_methods": {"about": "Each is against HSE06. The overlap is 1 − Σ|s − s′|/Σ(|s| + |s′|) over all atoms, and is 1 where their spins are the same. The counts and the mean are over the shells above that have a principal value of 5 MHz or more in HSE06, and the mean is of the changes' sizes, in the principal value whose axis lies nearest to that of HSE06's largest.", "DD-PBE0": {"overlap_of_the_atoms'_spins": 0.97, "shells_with_the_same_sign_of_a": "8 of 8", "same_strongest_shell": true, "mean_change_in_the_largest_principal_value_percent": 6}, "r²SCAN": {"overlap_of_the_atoms'_spins": 0.98, "shells_with_the_same_sign_of_a": "8 of 8", "same_strongest_shell": true, "mean_change_in_the_largest_principal_value_percent": 9}, "PBEsol": {"overlap_of_the_atoms'_spins": 0.88, "shells_with_the_same_sign_of_a": "8 of 8", "same_strongest_shell": true, "mean_change_in_the_largest_principal_value_percent": 24}}, "host_crystal": {"space_group": "F-43m", "primitive_cell_Å": ["2.1783 -2.1783 0.0000", "-2.1783 0.0000 -2.1783", "2.1783 2.1783 0.0000"], "supercell_matrix": [[-3, 0, 3], [-3, 0, -3], [-3, -6, -3]], "nearest_image_Å": 13.1}, "run_times": ["a rough start in PBEsol or PBEsol+U, an HSE06 relaxation, and the couplings in HSE06 and then in the three other methods, in VASP (217 atoms): 7,134 s on 16 vCPUs (AMD EPYC)."]}